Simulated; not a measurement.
{"formula": "NiRh4Ga3", "space_group": "Pmmm", "property": "relaxed structure and formation energy", "method": {"name": "r²SCAN", "program": "dft", "known_error": "On magnetic metals in our tests, it missed measured formation enthalpies by 0.08 eV per atom and volumes by 2% on average. Its competing phases and elements may have used one too. Put on one zero, their energies agreed within 0.13 meV per atom in nine of ten, but about one magnetic run in fifty ended in another state."}, "notes": ["A learned potential took the relaxation's first steps, and DFT finished it. No distortion of lower symmetry was looked for, except any that an order of spins or orbitals brings, so the crystal may be unstable against one.", "The hull is built from a list of measured and predicted phases of these elements, in the same method. Most of those were relaxed by a learned potential and then loosely by DFT, which in a few left the potential's cell as it was.", "In our tests the cohesive energies of 22 transition metals missed by 0.4 eV per atom on average, and a compound carries its elements' errors in proportion.", "The states at the Fermi level are averaged over about 0.1 eV.", "A label such as Rh1 counts that element's sites, in the structure's order.", "The formation energy is relative to ferromagnetic fcc Ni, fcc Rh and α-Ga.", "r²SCAN can give a metal moments that are too large, or that the real one lacks, and can choose the wrong order."], "structure": {"cell": {"a": 2.991, "b": 4.202, "c": 8.429}, "sites": [["Ni", "1a", 0, 0, 0], ["Rh", "1f", 0.5, 0.5, 0], ["Rh", "1h", 0.5, 0.5, 0.5], ["Rh", "2s", 0.5, 0, 0.2528], ["Ga", "1c", 0, 0, 0.5], ["Ga", "2r", 0, 0.5, 0.2417]], "relaxed_in": "r²SCAN", "before_relaxation": {"source": "a calculated one from the Alexandria database", "space_group": "Pmmm", "cell": {"a": 3.024, "b": 4.252, "c": 8.526}, "sites": [["Ni", "1a", 0, 0, 0], ["Rh", "1f", 0.5, 0.5, 0], ["Rh", "1h", 0.5, 0.5, 0.5], ["Rh", "2s", 0.5, 0, 0.2529], ["Ga", "1c", 0, 0, 0.5], ["Ga", "2r", 0, 0.5, 0.2406]]}}, "values": {"formation_energy_eV_per_atom": -0.581, "energy_above_hull_meV_per_atom": 13, "cohesive_energy_eV_per_atom": 4.95, "band_gap_eV": 0.0, "states_at_fermi_level_per_eV_per_atom": 0.32, "unenhanced_sommerfeld_coefficient_mJ_per_K2_per_mol_of_atoms": 0.75, "density_g_per_cm3": 10.65, "volume_Å3_per_atom": 13.24, "magnetic_order": "ferromagnetic", "kind_of_order_is_decided_in_this_method": true, "net_moment_μB_per_formula_unit": 1.7, "dimensions_of_bonding": 3, "is_polar": false, "nearest_neighbours_Å": {"Rh–Ga": 2.53, "Ni–Rh": 2.58}, "neighbours": {"Ni": "8 Rh (4 at 2.58 and 4 at 2.60 Å), 4 Ga at 2.93 Å and 2 Ni at 2.99 Å", "Rh1": "4 Ga at 2.53 Å, 4 Ni at 2.58 Å and 6 Rh at 2.99 Å", "Rh2": "8 Ga (4 at 2.58 and 4 at 2.64 Å) and 6 Rh (4 at 2.96 and 2 at 2.99 Å)", "Rh3": "6 Ga (2 at 2.56 and 4 at 2.58 Å), 2 Ni at 2.60 Å and 6 Rh (2 at 2.96 and 4 at 2.99 Å)", "Ga1": "8 Rh (4 at 2.56 and 4 at 2.58 Å) and 6 Ga (2 at 2.99 and 4 at 3.03 Å)", "Ga2": "8 Rh (2 at 2.53, 4 at 2.58 and 2 at 2.64 Å), 2 Ni at 2.93 Å and 4 Ga (2 at 2.99 and 2 at 3.03 Å)"}, "lowest_mixture_of_other_formulas": [{"formula": "NiRh6Ga5", "space_group": "Immm", "share_of_atoms": 0.5, "formation_energy_eV_per_atom": -0.647, "structure_is_from": "Alexandria"}, {"formula": "NiRh3Ga2", "space_group": "P-3m1", "share_of_atoms": 0.5, "formation_energy_eV_per_atom": -0.539, "structure_is_by_analogy": true}], "energy_above_that_mixture_meV_per_atom": 12}, "notes_on_the_results": {"notes": ["The crystal lies 13 meV per atom above another structure of this formula, one built by analogy with a form of ErRh₄Ga₃, in space group R-3m. That structure has a formation energy of −0.594 eV per atom and 13.3 Å³ per atom, and is listed with 8 atoms in its primitive cell. On its own mesh of k-points, that structure's gap is zero in r²SCAN.", "The relaxed crystal is itself among the listed phases, one from Alexandria."]}, "run_times": {"relaxation_and_ground_state": ["The learned potential PET-OMat, first guess at the structure, which DFT may not use (8 atoms): 12 s on 4 vCPUs (AMD EPYC).", "r²SCAN single point, 8 runs (8 atoms): from 9 s (288 k-points, light settings) to 25 s (384 k-points, spin-polarised, light settings) on 4 vCPUs (AMD EPYC), summing to 2.4 min.", "r²SCAN single point, 13 runs (spin-polarised): from 15 s (16 atoms, 168 k-points, light settings) to 51 s (32 atoms, 96 k-points, light settings) on 16 vCPUs (AMD EPYC), summing to 5.7 min.", "r²SCAN relaxation, 2 runs (spin-polarised): 15 s (8 atoms, 378 k-points, 5 steps) and 58 s (16 atoms, 432 k-points, 4 steps) on 16 vCPUs (AMD EPYC).", "r²SCAN single point (8 atoms, 288 k-points, spin-polarised, light settings): 40 s on 4 vCPUs (AMD EPYC).", "r²SCAN single point (16 atoms, 168 k-points, spin-polarised, light settings): 22 s on 16 vCPUs (AMD EPYC).", "r²SCAN single point with band energies (8 atoms, 864 k-points, bands at 366 k-points, spin-polarised): 26 s on 16 vCPUs (AMD EPYC).", "Together these used 2.3 vCPU-hours."]}}